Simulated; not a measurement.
{"formula": "CoIr4Ga3", "space_group": "I4/mmm", "property": "Mössbauer parameters", "of": {"nucleus": "193Ir"}, "method": {"name": "r²SCAN", "program": "dft", "known_error": "These runs use the DFT code's usual PAW data, as the ground state did."}, "notes": ["The hyperfine field rests on the calculated magnetic order, leaves out its orbital and dipolar parts, which can be as large, and isn't given as a value. It has hardly been tested at this nucleus, and may be several times off.", "Spin–orbit coupling is left out, which can move the gradients at and beside Ir. In our tests it moved some heavy elements' by next to nothing, and Bi's in Bi₂Se₃ by over half.", "The gradients are those of the magnetic state, whose order, uneven filling of the orbitals or slight distortion can give a site a gradient or an asymmetry that the structure's symmetry forbids.", "The remaining notes are on the crystal's structure and ground state.", "r²SCAN can give a metal moments that are too large, or that the real one lacks, and can choose the wrong order."], "structure": {"cell": {"a": 4.251, "c": 12.013}, "sites": [["Co", "2a", 0, 0, 0], ["Ir", "8g", 0, 0.5, 0.1256], ["Ga", "2b", 0, 0, 0.5], ["Ga", "4e", 0, 0, 0.2467]], "relaxed_in": "r²SCAN", "starting_structure": "a calculated one from the Alexandria database"}, "values": {"sites": {"Ir": {"isomer_shift_mm_per_s": -1.04, "quadrupole_splitting_mm_per_s": 0.6, "Vzz_1e21_V_per_m2": 3.72, "asymmetry": 0.53, "Vzz_axis": "at right angles to c", "contact_hyperfine_field_T": null}}}, "ground_state": {"method": "r²SCAN", "program": "dft", "energy_above_hull_meV_per_atom": 0, "magnetic_order": "ferromagnetic"}, "notes_on_the_results": {"notes": ["The parameters are for atoms at rest. Velocities are for the γ ray of 73 keV. The splitting has the sign of eQVzz, for the ground level's tabulated quadrupole moment Q of +751 mb (Stone, IAEA, INDC(NDS)-0833, 2021).", "At Ir the calculation gives a contact hyperfine field of −40.4 T, counted as positive along the crystal's net spin moment.", "By Löwdin's projections in the DFT code, Ir's d orbitals hold 8.14 electrons, and dxy + dx²−y² − (dxz + dyz)/2 − dz² is +0.01, with z along the axis of Vzz. These counts move charge from anions to cations, so they compare only between sites with like neighbours, and to about 0.03 electron. A positive imbalance makes Vzz more positive, but uneven p orbitals, which aren't counted, often outweigh it.", "The isomer shift is against Ir metal, from the density at the nucleus by a straight line that is fitted to the measured shifts of 7 sites. So few sites make the known error itself unsure, and five of them are complex ions, which we calculated in salts of our own choice."]}, "run_times": {"this_property": ["r²SCAN single point with electric field gradients (8 atoms, 4,000 k-points, spin-polarised): 1.7 min on 16 vCPUs (Intel Xeon).", "r²SCAN single point with electric field gradients on a coarser k-mesh as a check (8 atoms, 1,728 k-points, spin-polarised): 2.3 min on 4 vCPUs (Intel Xeon).", "r²SCAN single point (8 atoms, 784 k-points, spin-polarised): 58 s on 4 vCPUs (AMD EPYC).", "Together these used 41 vCPU-minutes."]}}